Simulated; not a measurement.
{"series": "Responses to fields and strains: HfO2 with 2n La on cation sites and n anion vacancies, in a cell of 32 formula units, with the dopants in quasi-random arrangement 2, stress-free", "what_changes": "the number n", "about": "These values are gathered from the members' own records, and the series may have further members that aren't given here. A pair of members is compared in the methods that have both. The methods disagree on it if two put it in opposite orders, each by more than any stated margin, and it's otherwise too close to tell if one is within that margin. Signs are counted likewise. A percentage is null where the mean size is within the margin. Agreement between methods doesn't show that they're right.", "quantities": [{"quantity": "the polar phase's mean static permittivity", "methods_and_checks": ["DFT, for one domain at 0 K, from structures that the learned potential PET-MAD proposed. Each functional has its own relaxations. Against measurements, the static permittivity of stress-free cells in r²SCAN+rVV10 had errors of −31 to +145% (8 values) in HfO2 and its alloys and −11 to +27% (6 values) in ZrO2 and its alloys."], "members": [{"member": "n = 0 (Hf32O64)", "r²SCAN+rVV10": 20.9, "r²SCAN": 21.6, "PBEsol": 22.3, "LDA": 21.1, "HSE06": 20.8}, {"member": "n = 1 (Hf30La2O63)", "r²SCAN+rVV10": 23.7, "r²SCAN": 24.3, "PBEsol": 25.5, "LDA": 24.6, "HSE06": 23.6}, {"member": "n = 2 (Hf28La4O62)", "note": "In r²SCAN, PBEsol, LDA and HSE06 the polar cell lies 27 to 30% of the way from the pure phase to the tetragonal phase, so its piezoelectric constants can be far from an undistorted one's. Of two searches for the stress-free polar phase, before any neutral vacancy was added, the less distorted cell was kept, which lay 24% of the way to another phase or variant. The other, at 34%, was 24 meV per formula unit lower in r²SCAN+rVV10.", "r²SCAN+rVV10": 32.9, "r²SCAN": 29.3, "PBEsol": 28.3, "LDA": 26.8, "HSE06": 26.6}], "agreement": {"margin": 0.3, "all methods": {"on_each_member's_sign": {"agree": 3, "disagree": 0}, "on_each_pair's_order": {"agree": 3, "disagree": 0}}, "r²SCAN against r²SCAN+rVV10": {"on_each_member's_sign": {"agree": 3, "disagree": 0}, "on_each_pair's_order": {"agree": 3, "disagree": 0}, "mean_difference": -0.767, "mean_absolute_difference_as_percent_of_the_mean_size": 6.3, "mean_absolute_difference_in_changes_between_members_as_percent_of_their_mean_size": 35.8}, "PBEsol against r²SCAN+rVV10": {"on_each_member's_sign": {"agree": 3, "disagree": 0}, "on_each_pair's_order": {"agree": 3, "disagree": 0}, "mean_difference": -0.467, "mean_absolute_difference_as_percent_of_the_mean_size": 10.1, "mean_absolute_difference_in_changes_between_members_as_percent_of_their_mean_size": 53.3}, "LDA against r²SCAN+rVV10": {"on_each_member's_sign": {"agree": 3, "disagree": 0}, "on_each_pair's_order": {"agree": 3, "disagree": 0}, "mean_difference": -1.67, "mean_absolute_difference_as_percent_of_the_mean_size": 9.3, "mean_absolute_difference_in_changes_between_members_as_percent_of_their_mean_size": 58.3}, "HSE06 against r²SCAN+rVV10": {"on_each_member's_sign": {"agree": 3, "disagree": 0}, "on_each_pair's_order": {"agree": 3, "disagree": 0}, "mean_difference": -2.17, "mean_absolute_difference_as_percent_of_the_mean_size": 8.4, "mean_absolute_difference_in_changes_between_members_as_percent_of_their_mean_size": 51.7}}}, {"quantity": "the polar phase's e33, in C/m²", "methods_and_checks": ["DFT, for one domain at 0 K, from structures that the learned potential PET-MAD proposed. Each functional has its own relaxations. Signs are for an axis along the polarisation, as counted from the fluorite structure. This quantity wasn't checked against measurements in HfO2 or ZrO2."], "members": [{"member": "n = 0 (Hf32O64)", "r²SCAN+rVV10": -1.4, "r²SCAN": -1.27, "PBEsol": -1.34, "LDA": -1.47, "HSE06": -1.3}, {"member": "n = 1 (Hf30La2O63)", "r²SCAN+rVV10": -1.04, "r²SCAN": -0.91, "PBEsol": -0.96, "LDA": -1.04, "HSE06": -0.85}, {"member": "n = 2 (Hf28La4O62)", "note": "In r²SCAN, PBEsol, LDA and HSE06 the polar cell lies 27 to 30% of the way from the pure phase to the tetragonal phase, so its piezoelectric constants can be far from an undistorted one's. Of two searches for the stress-free polar phase, before any neutral vacancy was added, the less distorted cell was kept, which lay 24% of the way to another phase or variant. The other, at 34%, was 24 meV per formula unit lower in r²SCAN+rVV10.", "r²SCAN": -1.74, "PBEsol": -1.06, "LDA": -0.97, "HSE06": -0.97}]}, {"quantity": "the polar phase's d33 with its plane clamped, in pm/V", "methods_and_checks": ["DFT, for one domain at 0 K, from structures that the learned potential PET-MAD proposed. Each functional has its own relaxations. Signs are for an axis along the polarisation, as counted from the fluorite structure. This quantity wasn't checked against measurements in HfO2 or ZrO2."], "members": [{"member": "n = 0 (Hf32O64)", "r²SCAN+rVV10": -3.42, "r²SCAN": -3.1, "PBEsol": -3.42, "LDA": -3.64, "HSE06": -3.11}, {"member": "n = 1 (Hf30La2O63)", "r²SCAN+rVV10": -2.63, "r²SCAN": -2.29, "PBEsol": -2.51, "LDA": -2.6, "HSE06": -2.07}, {"member": "n = 2 (Hf28La4O62)", "note": "In r²SCAN, PBEsol, LDA and HSE06 the polar cell lies 27 to 30% of the way from the pure phase to the tetragonal phase, so its piezoelectric constants can be far from an undistorted one's. Of two searches for the stress-free polar phase, before any neutral vacancy was added, the less distorted cell was kept, which lay 24% of the way to another phase or variant. The other, at 34%, was 24 meV per formula unit lower in r²SCAN+rVV10.", "r²SCAN": -5.17, "PBEsol": -2.98, "LDA": -2.56, "HSE06": -2.64}]}, {"quantity": "the tetragonal phase's mean static permittivity", "methods_and_checks": ["DFT, for one domain at 0 K, from structures that the learned potential PET-MAD proposed. Each functional has its own relaxations. Against measurements, the static permittivity of stress-free cells in r²SCAN+rVV10 had errors of −31 to +145% (8 values) in HfO2 and its alloys and −11 to +27% (6 values) in ZrO2 and its alloys."], "members": [{"member": "n = 0 (Hf32O64)", "r²SCAN+rVV10": 79.6, "r²SCAN": 122.1, "PBEsol": 85.4, "LDA": 56.2, "HSE06": 81.3}, {"member": "n = 1 (Hf30La2O63)", "note": "In every method the tetragonal cell has distorted with the cell's own period, and only 27 to 30% of the Hf and Zr that could have eight bonds keep them. That can halve its permittivity.", "r²SCAN+rVV10": 29.3, "r²SCAN": 46.9, "PBEsol": 36.3, "LDA": 41.2, "HSE06": 30.6}, {"member": "n = 2 (Hf28La4O62)", "note": "In every method the tetragonal cell has distorted with the cell's own period, and only 19 to 29% of the Hf and Zr that could have eight bonds keep them. That can halve its permittivity.", "r²SCAN+rVV10": 30.3, "r²SCAN": 30.4, "PBEsol": 32.5, "LDA": 28.1, "HSE06": 28.7}], "agreement": {"margin": 0.6, "all methods": {"on_each_member's_sign": {"agree": 3, "disagree": 0}, "on_each_pair's_order": {"agree": 2, "disagree": 1}}, "r²SCAN against r²SCAN+rVV10": {"on_each_member's_sign": {"agree": 3, "disagree": 0}, "on_each_pair's_order": {"agree": 2, "disagree": 1}, "mean_difference": 20.1, "mean_absolute_difference_as_percent_of_the_mean_size": 43.2, "mean_absolute_difference_in_changes_between_members_as_percent_of_their_mean_size": 84.3}, "PBEsol against r²SCAN+rVV10": {"on_each_member's_sign": {"agree": 3, "disagree": 0}, "on_each_pair's_order": {"agree": 2, "disagree": 1}, "mean_difference": 5.0, "mean_absolute_difference_as_percent_of_the_mean_size": 10.8, "mean_absolute_difference_in_changes_between_members_as_percent_of_their_mean_size": 9.5}, "LDA against r²SCAN+rVV10": {"on_each_member's_sign": {"agree": 3, "disagree": 0}, "on_each_pair's_order": {"agree": 2, "disagree": 1}, "mean_difference": -4.57, "mean_absolute_difference_as_percent_of_the_mean_size": 26.9, "mean_absolute_difference_in_changes_between_members_as_percent_of_their_mean_size": 70.2}, "HSE06 against r²SCAN+rVV10": {"on_each_member's_sign": {"agree": 3, "disagree": 0}, "on_each_pair's_order": {"agree": 2, "disagree": 1}, "mean_difference": 0.467, "mean_absolute_difference_as_percent_of_the_mean_size": 3.3, "mean_absolute_difference_in_changes_between_members_as_percent_of_their_mean_size": 6.6}}}, {"quantity": "the monoclinic phase's mean static permittivity", "methods_and_checks": ["DFT, for one domain at 0 K, from structures that the learned potential PET-MAD proposed. Each functional has its own relaxations. Against measurements, the static permittivity of stress-free cells in r²SCAN+rVV10 had errors of −31 to +145% (8 values) in HfO2 and its alloys and −11 to +27% (6 values) in ZrO2 and its alloys."], "members": [{"member": "n = 0 (Hf32O64)", "r²SCAN+rVV10": 17.3, "r²SCAN": 17.6, "PBEsol": 18.2, "LDA": 17.5, "HSE06": 17.0}, {"member": "n = 1 (Hf30La2O63)", "r²SCAN+rVV10": 17.9, "r²SCAN": 18.4, "PBEsol": 18.9, "LDA": 18.0, "HSE06": 17.7}, {"member": "n = 2 (Hf28La4O62)", "r²SCAN+rVV10": 20.6, "r²SCAN": 21.4, "PBEsol": 21.4, "LDA": 20.5, "HSE06": 19.8}], "agreement": {"margin": 0.2, "all methods": {"on_each_member's_sign": {"agree": 3, "disagree": 0}, "on_each_pair's_order": {"agree": 3, "disagree": 0}}, "r²SCAN against r²SCAN+rVV10": {"on_each_member's_sign": {"agree": 3, "disagree": 0}, "on_each_pair's_order": {"agree": 3, "disagree": 0}, "mean_difference": 0.533, "mean_absolute_difference_as_percent_of_the_mean_size": 2.9, "mean_absolute_difference_in_changes_between_members_as_percent_of_their_mean_size": 15.2}, "PBEsol against r²SCAN+rVV10": {"on_each_member's_sign": {"agree": 3, "disagree": 0}, "on_each_pair's_order": {"agree": 3, "disagree": 0}, "mean_difference": 0.9, "mean_absolute_difference_as_percent_of_the_mean_size": 4.8, "mean_absolute_difference_in_changes_between_members_as_percent_of_their_mean_size": 6.1}, "LDA against r²SCAN+rVV10": {"on_each_member's_sign": {"agree": 3, "disagree": 0}, "on_each_pair's_order": {"agree": 3, "disagree": 0}, "mean_difference": 0.0667, "mean_absolute_difference_as_percent_of_the_mean_size": 0.7, "mean_absolute_difference_in_changes_between_members_as_percent_of_their_mean_size": 9.1}, "HSE06 against r²SCAN+rVV10": {"on_each_member's_sign": {"agree": 3, "disagree": 0}, "on_each_pair's_order": {"agree": 3, "disagree": 0}, "mean_difference": -0.433, "mean_absolute_difference_as_percent_of_the_mean_size": 2.3, "mean_absolute_difference_in_changes_between_members_as_percent_of_their_mean_size": 18.2}}}]}